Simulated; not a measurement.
{"material": "amorphous C₄₆N₃₀Si₂₄ at 2.791 g/cm³", "nominal_atomic_percent": {"C": 46.0, "N": 30.0, "Si": 24.0}, "how_its_cells_were_made": "Learned potentials (NEPs) cooled 6 melts of about 100 atoms (starting temperature 4300 to 5000 K) at 9.4 to 38 K/ps, at the stated density. Of several coolings of each, the amorphous one of lowest energy was annealed by the learned potential PET-MAD. The amorphous ones were 5 from NEP89. VASP, in r²SCAN+rVV10 without spin, then relaxed each glass's atoms at 0 K. Springs hindered gas molecules from forming while it was hot. The density is an input. So fast a quench leaves far more dangling bonds than a real film has, and the composition may really crystallise or unmix.", "remarks": ["Some of these results are doubtful; see the notes after them."], "cell": "Number 1 of 5. One cell's values scatter about the glass's.", "atoms_in_the_cell": {"C": 46, "N": 30, "Si": 24}, "structure": {"method": "A learned potential's quench, last relaxed in r²SCAN+rVV10 by our DFT code.", "cubic_cell_side_angstrom": 9.932, "positions_angstrom": {"C": [[0.14, 7.29, 3.44], [7.1, 2.34, 1.5], [0.1, 5.65, 1.5], [0.48, 3.0, 2.73], [8.57, 7.58, 1.68], [9.18, 1.3, 4.85], [2.91, 5.29, 7.08], [6.44, 6.5, 3.22], [8.12, 0.3, 2.36], [9.47, 0.02, 4.37], [1.33, 3.75, 3.47], [0.18, 0.65, 6.97], [9.19, 8.13, 2.78], [3.77, 3.1, 6.4], [1.08, 9.66, 6.21], [3.34, 2.26, 3.43], [7.52, 8.22, 1.09], [0.59, 7.76, 4.69], [3.36, 3.98, 7.71], [8.15, 1.81, 2.34], [5.06, 3.79, 1.95], [2.52, 3.22, 4.14], [5.93, 1.56, 1.35], [1.68, 7.36, 6.86], [8.39, 6.47, 9.61], [1.55, 8.66, 7.22], [6.03, 0.19, 1.21], [8.41, 7.81, 9.12], [2.01, 4.65, 6.0], [5.98, 4.32, 0.88], [1.41, 5.6, 5.08], [0.31, 9.06, 5.11], [2.05, 6.33, 7.88], [7.26, 9.54, 1.47], [1.3, 6.9, 5.52], [9.42, 1.58, 6.2], [7.16, 7.5, 9.74], [2.89, 3.67, 5.34], [4.24, 2.88, 2.55], [0.46, 6.02, 2.88], [7.1, 3.55, 0.65], [1.06, 5.15, 3.78], [9.04, 6.42, 1.0], [9.55, 2.36, 1.98], [8.92, 9.46, 3.17], [4.75, 2.41, 1.27]], "N": [[7.32, 5.91, 3.82], [5.43, 5.06, 9.71], [4.34, 7.56, 9.89], [5.54, 7.04, 7.42], [6.37, 8.63, 5.08], [0.93, 3.18, 9.53], [5.59, 7.18, 2.69], [0.72, 5.77, 8.48], [7.21, 9.55, 7.41], [4.92, 0.26, 8.91], [6.29, 1.96, 4.85], [8.48, 4.1, 7.84], [4.07, 6.91, 4.97], [9.2, 8.73, 8.76], [1.79, 9.49, 2.9], [2.72, 5.25, 0.27], [2.49, 1.4, 8.06], [3.99, 2.64, 0.1], [8.34, 3.87, 5.11], [1.64, 8.0, 0.28], [0.76, 0.36, 0.2], [4.48, 9.63, 3.78], [5.85, 4.78, 5.95], [4.79, 0.5, 6.4], [2.22, 0.53, 5.46], [8.1, 6.54, 6.58], [3.3, 0.14, 0.75], [6.34, 2.39, 7.67], [8.51, 1.61, 9.14], [1.0, 3.73, 6.67]], "Si": [[7.41, 5.31, 5.42], [4.67, 9.2, 0.33], [1.05, 4.85, 0.07], [1.79, 3.0, 8.04], [3.54, 1.17, 9.36], [3.91, 4.23, 9.42], [6.85, 7.97, 6.61], [3.29, 1.27, 6.53], [8.66, 0.3, 8.02], [4.97, 8.0, 4.15], [5.62, 6.72, 9.12], [7.53, 3.02, 8.79], [2.88, 0.4, 3.8], [5.9, 0.69, 7.66], [5.62, 0.3, 4.93], [9.27, 3.38, 6.47], [0.99, 8.99, 8.98], [5.64, 3.08, 6.18], [2.77, 6.89, 9.62], [0.0, 1.87, 0.21], [7.86, 2.4, 4.26], [1.84, 9.45, 1.3], [8.94, 5.74, 7.96], [4.56, 6.05, 6.27]]}}, "density": {"method": "It's an input.", "g_per_cm3": 2.79}, "pressure": {"method": "The static pressure at that density, in r²SCAN+rVV10 by our DFT code.", "known_error": "It was within 1.5 GPa of VASP's in 19 films. It depends on the quench, and isn't a prediction of a deposited film's stress.", "gpa": 4.6}, "thermal_conductivity": {"method": "Calculated by the harmonic theory of Allen and Feldman, in r²SCAN+rVV10 without spin, by our plane-wave PAW DFT code. That relaxed the cell's atoms again at its volume, to 0.003 eV/Å, and found its force constants by perturbation theory, at 500 eV and the k-point (¼, ¼, ¼). They were interpolated to 4×4×4 wavevectors. The long-ranged forces of the Born charges are left out in this cell, where the filled and empty levels at that k-point, which may be a defect's, lie within 0.5 eV, and the levels there are smeared by 0.05 eV. A mode's diffusivity sums its couplings to the others by the heat flux, and we gave that sum's delta function a Gaussian's standard deviation of 2.2 meV, which is four spacings of the lower half of the modes. The modes have Bose–Einstein statistics, and the structure is frozen at every temperature. Anharmonicity, the long free paths of sound waves, any electrons' heat and a film's interfaces are left out.", "known_error": "It failed its check, and can read far too low. For 17 films of silicon nitride, silicon and carbon at room temperature, it gave a median 0.7 of the measured value, and 0.4 to 1.0 for eight in ten. It told them apart no better than one constant does. Hydrogenated silicon came out at a third of the measured value, and a bulk diamond-like carbon at under a tenth. Three carbon films read 0.8 to 1.5 at room temperature, and 0.4 to 0.9 at 100 K.", "cautions": ["Some of these results are doubtful; see the notes after them."], "at_300_k_w_per_m_k": 1.33, "along_x_y_and_z_at_300_k_w_per_m_k": [1.26, 1.62, 1.12], "by_temperature_w_per_m_k": {"100 K": 0.455, "150 K": 0.757, "200 K": 1.0, "250 K": 1.19, "300 K": 1.33, "400 K": 1.52, "500 K": 1.64, "600 K": 1.71}, "notes_on_the_results": {"cautions": ["In this cell, halving or doubling the Gaussian changes the value at 100 K by 21%."]}}, "notes_on_the_results": {"remarks": ["1 of the 6 melts ended with crystallites or stacked layers, and is left out."]}, "run_times": ["r²SCAN+rVV10 relaxation, perturbation theory and Allen–Feldman sums in our DFT code (100 atoms): 402 s on 16 vCPUs (AMD EPYC)."]}